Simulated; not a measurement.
{"formula": "Hf2Co2Zn", "space_group": "Immm", "property": "magnetic moments under pressure", "method": {"name": "r²SCAN, from cells of slightly less and more volume with the shape and atoms relaxed, at 0 K", "program": "dft", "known_error": "In our tests of r²SCAN on three strongly magnetic metals, the net moment's fall with pressure was within 12% of the measured one in two of them, but three times too small in YFe₂, and in 29 crystals whose d ln m/d ln V was 1 or more, another meta-GGA found no magnetic order in half, and typically differed by a factor of two in the rest."}, "notes": ["The values leave out spin–orbit coupling.", "The remaining notes are on the crystal's structure and ground state.", "r²SCAN puts the magnetic metals Cr, Fe and Co too low in energy beside many of their compounds, so one that has been made can seem unstable, most of all where that element is among its competing phases.", "r²SCAN can give a metal moments that are too large, or that the real one lacks, and can choose the wrong order."], "caution": "The crystal's structure or ground state is in some doubt; see the notes after the results.", "structure": {"cell": {"a": 4.082, "b": 5.106, "c": 7.399}, "sites": [["Hf", "4i", 0, 0, 0.2918], ["Co", "4g", 0, 0.2829, 0], ["Zn", "2b", 0, 0.5, 0.5]], "relaxed_in": "r²SCAN", "starting_structure": "a calculated one, made by putting other elements into a structure from the Materials Project or the Crystallography Open Database and relaxing it with the learned potential PET-OMat"}, "values": {"log_moment_slope_with_log_volume": 2.31, "hydrostatic_bulk_modulus_GPa": 154}, "ground_state": {"method": "r²SCAN", "program": "dft", "energy_above_hull_meV_per_atom": 60, "magnetic_order": "antiferromagnetic", "kind_of_order_is_decided_in_this_method": false}, "notes_on_the_results": {"notes": ["With 2% less and more volume (steps of 0.02 in ln V), and the shape and atoms relaxed, in the same magnetic order, the pressure changes by +3.22 and −2.95 GPa, which is a bulk modulus of 154 GPa. Each 1% of volume changes a by 0.35%, b by 0.32% and c by 0.33%.", "The integral of the spin density's size, which is 0.43 μB per atom, changes by −4.50% when squeezed and by +4.74% when stretched, so d ln m/d ln V is 2.31.", "The remaining notes are on the crystal's structure and ground state.", "The magnetic order is undecided, since the lowest states are too close to rank with confidence."]}, "run_times": {"this_property": ["r²SCAN relaxation in a fixed cell, 8 runs (10 atoms, 560 k-points, spin-polarised): from 15 s (1 step) to 38 s (3 steps) on 16 vCPUs (AMD EPYC), summing to 3.4 min."]}}